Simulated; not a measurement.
{"formula": "AlSb", "space_group": "F-43m", "property": "the gap and the moments in a hybrid functional", "method": {"name": "a hybrid functional, starting from the crystal as relaxed in r²SCAN+rVV10", "program": "dft", "settings": {"hybrid": "r2SCAN0"}, "run_in": "r²SCAN0", "as_run": ["The DFT code calculated the crystal as relaxed in r²SCAN+rVV10, with no atom moved, in r²SCAN0, which has 25% exact exchange at every range, with the rest of exchange and correlation from r²SCAN."], "in_general": "Bands and any moments are made self-consistent in the hybrid from the ground state's magnetic order, with atoms held and without spin–orbit coupling. The less a crystal screens, the more exact exchange it needs. In our tests against 125 nonmagnetic solids' measured gaps, HSE06 was mostly nearer where PBE0 gave under 5 eV, which averaged 0.5 too wide. PBE0 was nearer above. Beyond 6.5 eV both fell short. The DFT code gives the levels and the moments, and our own scripts find the band edges among them."}, "notes": ["The DFT code calculated the crystal as relaxed in r²SCAN+rVV10, with no atom moved, in r²SCAN0, which has 25% exact exchange at every range, with the rest of exchange and correlation from r²SCAN."], "values": {"band_gap_by_r²SCAN0_in_eV": 2.54}, "structure": {"cell": {"a": 6.159}, "sites": [["Al", "4a", 0, 0, 0], ["Sb", "4c", 0.25, 0.25, 0.25]], "relaxed_in": "r²SCAN+rVV10", "starting_structure": "a measured one from the Crystallography Open Database"}, "notes_on_the_results": {"notes": ["Band gap (r²SCAN0): 2.54 eV, indirect, from Γ to a point near k = (0.89, 0, 0). The least direct gap is 3.23 eV, at Γ. r²SCAN+rVV10's own gap is 1.44 eV, and its least direct gap is 2.09 eV. Here k is in the reciprocal axes of the conventional cell."]}, "run_times": {"this_calculation": ["r²SCAN0 single point with band energies (2 atoms, 6×6×6 k-mesh, bands at 3 k-points): 6 s on 16 vCPUs (Intel Xeon)."]}}